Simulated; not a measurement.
{"formula": "CePH", "space_group": "P6_3/mmc", "property": "refractive index and optical absorption", "method": {"name": "r²SCAN by independent particles, moved to HSE06's gap, without excitons, local fields, phonons or spin–orbit coupling", "program": "dft", "known_error": "In our tests on 54 crystals with direct gaps over 1.2 eV, it missed the refractive index measured below the gap by 3% on average, while Abbe numbers were about a quarter too high, and absorption near the edge was often only half the measured."}, "notes": ["r²SCAN misplaces the f levels of Ce, so the transitions from or to them are unreliable.", "The onsets share the error of HSE06's gap. In our three tests on gaps that end in an empty f level, HSE06 without spin–orbit coupling lay 0 to 1.1 eV above the measured optical gap.", "The remaining notes are on the crystal's structure and ground state.", "r²SCAN leaves the 4f electron of trivalent Ce at the Fermi level, which can make an insulator a metal. A partly filled 4f shell has several states in r²SCAN, and a calculation can end in one that is up to 0.1 eV per atom above the lowest."], "caution": "The crystal's structure or ground state is in some doubt; see the notes after the results.", "structure": {"cell": {"a": 3.935, "c": 7.253}, "sites": [["Ce", "2c", "1/3", "2/3", 0.25], ["P", "2a", 0, 0, 0], ["H", "2d", "1/3", "2/3", 0.75]], "relaxed_in": "r²SCAN", "starting_structure": "a calculated one, made by putting other elements into a structure from the Materials Project or the Crystallography Open Database and relaxing it with the learned potential PET-OMat"}, "values": {"refractive_index_at_long_wavelengths": 4.49, "electronic_permittivity": 20.2, "refractive_index_at_589_nm": 3.02, "refractive_index_at_589_nm_by_polarisation": {"across c": 3.05, "along c": 2.98}, "birefringence_at_long_wavelengths": 0.631, "birefringence_at_589_nm": 0.069, "abbe_number": null, "onset_of_direct_absorption_at_1_per_μm_eV": 0.88, "onset_above_band_gap_eV": 0.03, "onset_of_direct_absorption_at_10_per_μm_eV": 1.16, "direct_absorption_at_589_nm_per_μm": 50, "efficiency_of_an_ideal_solar_cell_0.5_μm_thick_by_direct_absorption_percent": 26.9}, "ground_state": {"method": "r²SCAN", "program": "dft", "energy_above_hull_meV_per_atom": 53, "magnetic_order": "none"}, "notes_on_the_results": {"notes": ["Every transition is moved up by 0.20 eV, which makes the least direct gap 0.85 eV, as in HSE06. That is also its band gap.", "The transition across r²SCAN's least direct gap, at Γ, is weak: its Kane energy 2|p|²/m is 0.76 eV, as a mean over polarisations (0.00 across c and 2.3 along c). The first transition at that point whose mean Kane energy is 1 eV or more lies 2.11 eV higher.", "Some polarisation reaches 1 per μm at 0.85 eV, and at 1.19 eV all of them do, a spread of 0.34 eV. By axis, it is first reached at 1.19 eV across c and 0.85 eV along c.", "Up to 8 eV, the mean ε₂, smoothed by 0.1 eV, has peaks of 34 at 1.7 eV and 13 at 5.2 eV.", "Light of 589 nm lies above the direct gap, so the index there is the real part of a complex one, which we haven't tested and which can change fast with the wavelength. The mean index doesn't rise from 656 nm to 486, where it is 3.11 and 2.63, so it has no Abbe number.", "Sunlight (AM1.5G) offers 52.3 mA/cm² above the band gap of 0.85 eV, of which a film 500 nm thick on a mirror, with no reflection at its front, absorbs 51.7. With only the radiative loss of a perfect absorber with that gap, a film's efficiency would be 26.9%.", "The remaining notes are on the crystal's structure and ground state.", "At its size, the gap in r²SCAN is typically 20 to 40% too narrow, by our tests, and can be under half the real one.", "Its Ce comes out tetravalent, with no moment, which is doubtful in a compound without N, O, F or Cl: in our tests Ce was trivalent in all 30 such compounds that had a gap and a measured structure, though most of their formulas ask for that. So the real crystal, if it exists, may have moments on Ce, and then a narrower gap or none, whatever the method's usual error."]}, "run_times": {"this_property": ["HSE06 single point with band energies (6 atoms, 196 k-points, bands at 5 k-points): 32 s on 16 vCPUs (AMD EPYC).", "HSE06 single point (6 atoms, 196 k-points): 24 s on 16 vCPUs (AMD EPYC).", "r²SCAN single point with independent-particle optics (6 atoms, 405 k-points, 63 bands, k·p interpolation between the k-points): 46 s on 4 vCPUs (Intel Xeon).", "r²SCAN single point with independent-particle optics (6 atoms, 405 k-points, 1 k-point for the optics, 33 empty bands): 13 s on 4 vCPUs (Intel Xeon).", "Together these used 19 vCPU-minutes."]}}